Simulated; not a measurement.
{"formula": "Na6TlSb4", "space_group": "C2/c", "property": "Bader charges", "method": {"name": "r²SCAN+rVV10, with Bader's analysis of the density", "program": "our DFT code", "known_error": "In our tests on over 100 crystals, our DFT code's and VASP's mean charges of an element differed by 0.01 e in the median, and by about 0.3 e at most, in perchlorates, where our DFT code's match a calculation with all the electrons."}, "notes": ["Sites are numbered by element in the order of the structure's list, and are given only where an element's atoms differ by 0.05 e or more.", "A Bader charge is not an oxidation state: in a salt it's usually smaller, and in an alloy it also counts how the atoms share the space.", "Our own script averages the atoms' charges, and gives any maximum of the density on a bond between two like atoms of a non-metal or metalloid to those atoms.", "Electrons between the atoms, as in an electride, count as an atom's unless the density has a maximum there.", "The values leave out spin–orbit coupling."], "caution": "The crystal's structure or ground state is in some doubt; see the notes after the results.", "structure": {"cell": {"a": 14.646, "b": 10.596, "c": 17.663, "beta": 113.22}, "sites": [["Na", "8f", 0.0219, 0.1199, 0.0679], ["Na", "8f", 0.077, 0.3522, 0.5973], ["Na", "8f", 0.1101, 0.3648, 0.2308], ["Na", "8f", 0.1191, 0.1146, 0.7437], ["Na", "8f", 0.1905, 0.3344, 0.0491], ["Na", "8f", 0.1929, 0.1268, 0.4003], ["Tl", "8f", 0.0856, 0.3698, 0.8288], ["Sb", "8f", 0.0851, 0.1322, 0.915], ["Sb", "8f", 0.1031, 0.3929, 0.4296], ["Sb", "8f", 0.2078, 0.0929, 0.5965], ["Sb", "8f", 0.2385, 0.117, 0.2206]], "relaxed_in": "r²SCAN+rVV10", "starting_structure": "a measured one from the Crystallography Open Database"}, "values": {"mean_charges_e": {"Na": 0.8, "Tl": -0.12, "Sb": -1.18}, "charges_of_unlike_sites_e": {"Sb1": -1.49, "Sb2": -1.29, "Sb3": -0.64, "Sb4": -1.28}, "mean_basin_volumes_Å3": {"Na": 11.2, "Tl": 31.1, "Sb": 54.1}}, "ground_state": {"method": "r²SCAN+rVV10", "program": "our DFT code", "energy_above_hull_meV_per_atom": 61, "magnetic_order": "none"}, "notes_on_the_results": {"notes": ["The remaining notes are on the crystal's structure and ground state.", "The crystal's relaxation moved far from the starting structure.", "The ground state's bands, in r²SCAN+rVV10, touch or overlap only slightly, and that functional can close a real gap."]}, "run_times": {"this_property": ["Our DFT code, r²SCAN+rVV10 single point with Bader charges (44 atoms, 80 k-points): 1.7 min on 16 vCPUs (AMD EPYC)."]}}